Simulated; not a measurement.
{"formula": "Y12Co6Au", "space_group": "Im-3", "property": "electric field gradients and quadrupole couplings", "method": {"name": "r²SCAN", "program": "dft", "known_error": "These runs use the DFT code's usual PAW data, as the ground state did."}, "notes": ["The gradients are for atoms at rest. Vzz is the tensor's principal value of largest size. A coupling is the size of eQVzz/h, for the isotope's tabulated quadrupole moment Q (Stone, IAEA, INDC(NDS)-0833, 2021).", "Spin–orbit coupling is left out, which can move the gradients at and beside Au. In our tests it moved some heavy elements' by next to nothing, and Bi's in Bi₂Se₃ by over half.", "The gradients are those of the magnetic state, whose order, uneven filling of the orbitals or slight distortion can give a site a gradient or an asymmetry that the structure's symmetry forbids. Where it makes a site's atoms differ, the largest is given. An NQR line leaves out the hyperfine field of that order, which would split it.", "The remaining notes are on the crystal's structure and ground state.", "r²SCAN puts the magnetic metals Cr, Fe and Co too low in energy beside many of their compounds, so one that has been made can seem unstable, most of all where that element is among its competing phases.", "r²SCAN can give a metal moments that are too large, or that the real one lacks, and can choose the wrong order."], "caution": "Some of these results are doubtful; see the notes after them.", "values": {"sites": {"Y": {"Vzz_1e21_V_per_m2": -4.41, "asymmetry": 0.47}, "Co": {"Vzz_1e21_V_per_m2": 5.23, "asymmetry": 0.75, "Vzz_axis": "along ⟨100⟩ (towards a neighbouring Co)", "isotope": "59Co", "quadrupole_coupling_size_MHz": 53.1, "highest_NQR_line_MHz": 10.7}, "Au": {"Vzz_1e21_V_per_m2": 0.0}}}, "structure": {"cell": {"a": 9.66}, "sites": [["Y", "24g", 0, 0.1916, 0.3002], ["Co", "12e", 0.1118, 0, 0.5], ["Au", "2a", 0, 0, 0]], "relaxed_in": "r²SCAN", "starting_structure": "a calculated one from the Alexandria database"}, "ground_state": {"method": "r²SCAN", "program": "dft", "energy_above_hull_meV_per_atom": 52, "magnetic_order": "ferrimagnetic"}, "notes_on_the_results": {"notes": ["At Y, a coarser mesh of k-points may change the gradient by up to a quarter, or by 0.04 × 10²¹ V/m² where it is small."]}, "run_times": {"this_property": ["r²SCAN single point with electric field gradients (19 atoms, 8×8×8 k-mesh, spin-polarised): 11 min on 4 vCPUs (Intel Xeon).", "r²SCAN single point with electric field gradients on a coarser k-mesh as a check (19 atoms, 6×6×6 k-mesh, spin-polarised): 3.1 min on 4 vCPUs (Intel Xeon).", "Together these used 58 vCPU-minutes."]}}